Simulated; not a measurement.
{"formula": "PdCuAl2", "space_group": "P4/mmm", "property": "Bader charges", "method": {"name": "r²SCAN, with Bader's analysis of the density", "program": "our DFT code", "known_error": "In our tests on over 100 crystals, our DFT code's and VASP's mean charges of an element differed by 0.01 e in the median, and by about 0.3 e at most, in perchlorates, where our DFT code's match a calculation with all the electrons."}, "notes": ["A Bader charge is not an oxidation state: in a salt it's usually smaller, and in an alloy it also counts how the atoms share the space.", "Our own script averages the atoms' charges, and gives any maximum of the density on a bond between two like atoms of a non-metal or metalloid to those atoms.", "Electrons between the atoms, as in an electride, count as an atom's unless the density has a maximum there."], "values": {"mean_charges_e": {"Pd": -2.21, "Cu": -1.13, "Al": 1.67}, "mean_basin_volumes_Å3": {"Pd": 22.9, "Cu": 16.9, "Al": 7.3}}, "structure": {"cell": {"a": 4.212, "c": 3.066}, "sites": [["Pd", "1a", 0, 0, 0], ["Cu", "1c", 0.5, 0.5, 0], ["Al", "2e", 0, 0.5, 0.5]], "relaxed_in": "r²SCAN", "starting_structure": "a calculated one from the Alexandria database"}, "ground_state": {"method": "r²SCAN", "program": "our DFT code", "energy_above_hull_meV_per_atom": 19, "magnetic_order": "none"}, "run_times": {"this_property": ["Our DFT code, r²SCAN single point with Bader charges (4 atoms, 3,630 k-points): 16 s on 4 vCPUs (AMD EPYC)."]}}